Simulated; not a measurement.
{"formula": "La2Ni4IrGe3", "space_group": "P-4m2", "property": "electric field gradients and quadrupole couplings", "method": {"name": "r²SCAN", "program": "our DFT code", "known_error": "These runs use our DFT code's usual PAW data, as the ground state did."}, "notes": ["The gradients are for atoms at rest. Vzz is the tensor's principal value of largest size. A coupling is the size of eQVzz/h, for the isotope's tabulated quadrupole moment Q (Stone, IAEA, INDC(NDS)-0833, 2021). A site's number counts its element's sites in the structure's order.", "Spin–orbit coupling is left out, which can move the gradients at and beside Ir. In our tests it moved some heavy elements' by next to nothing, and Bi's in Bi₂Se₃ by over half.", "The gradients are those of the magnetic state, whose order, uneven filling of the orbitals or slight distortion can give a site a gradient or an asymmetry that the structure's symmetry forbids. Where it makes a site's atoms differ, the largest is given. An NQR line leaves out the hyperfine field of that order, which would split it."], "caution": "Some of these results are doubtful; see the notes after them.", "structure": {"cell": {"a": 4.154, "c": 9.881}, "sites": [["La", "2g", 0, 0.5, 0.2511], ["Ni", "1a", 0, 0, 0], ["Ni", "1b", 0.5, 0.5, 0], ["Ni", "2g", 0, 0.5, 0.6321], ["Ir", "1c", 0.5, 0.5, 0.5], ["Ge", "1d", 0, 0, 0.5], ["Ge", "2g", 0, 0.5, 0.8789]], "relaxed_in": "r²SCAN", "starting_structure": "a calculated one from the Alexandria database"}, "values": {"sites": {"La": {"Vzz_1e21_V_per_m2": -0.86, "asymmetry": 0.38, "isotope": "139La", "quadrupole_coupling_size_MHz": 4.27, "highest_NQR_line_MHz": 0.902}, "Ni1": {"Vzz_1e21_V_per_m2": -0.07, "asymmetry": 0.0, "isotope": "61Ni", "quadrupole_coupling_size_MHz": 0.27, "highest_NQR_line_MHz": 0.135}, "Ni2": {"Vzz_1e21_V_per_m2": 0.38, "asymmetry": 0.0, "isotope": "61Ni", "quadrupole_coupling_size_MHz": 1.47, "highest_NQR_line_MHz": 0.735}, "Ni3": {"Vzz_1e21_V_per_m2": -1.09, "asymmetry": 0.99, "isotope": "61Ni", "quadrupole_coupling_size_MHz": 4.27, "highest_NQR_line_MHz": 2.46}, "Ir": {"Vzz_1e21_V_per_m2": 1.87, "asymmetry": 0.0, "Vzz_axis": "along c", "isotope": "191Ir", "quadrupole_coupling_size_MHz": 36.9, "highest_NQR_line_MHz": 18.5}, "Ge1": {"Vzz_1e21_V_per_m2": -6.53, "asymmetry": 0.0, "isotope": "73Ge", "quadrupole_coupling_size_MHz": 30.9, "highest_NQR_line_MHz": 5.16}, "Ge2": {"Vzz_1e21_V_per_m2": 0.91, "asymmetry": 0.58, "isotope": "73Ge", "quadrupole_coupling_size_MHz": 4.3, "highest_NQR_line_MHz": 0.696}}}, "ground_state": {"method": "r²SCAN", "program": "our DFT code", "energy_above_hull_meV_per_atom": 78, "magnetic_order": "ferromagnetic", "kind_of_order_is_decided_in_this_method": false}, "notes_on_the_results": {"notes": ["By Löwdin's projections in our DFT code, Ir's d orbitals hold 8.08 electrons, and dxy + dx²−y² − (dxz + dyz)/2 − dz² is −0.05, with z along the axis of Vzz. These counts move charge from anions to cations, so they compare only between sites with like neighbours, and to about 0.03 electron. A positive imbalance makes Vzz more positive, but uneven p orbitals, which aren't counted, often outweigh it.", "The gradient at Ir is less sure than the known error says.", "The gradient at Ni1, Ni2 and Ni3 is less sure than the known error says. In our repeats of gradients over 0.3 × 10²¹ V/m² that passed our other checks, our DFT code's and VASP's sizes differed by over a quarter at 17 of 48 sites of Ni, against 4% of the sites of most other elements.", "At La, Ni1, Ni2, Ni3, Ge1 and Ge2, a coarser mesh of k-points may change the gradient by up to a quarter, or by 0.04 × 10²¹ V/m² where it is small.", "Where the asymmetry is near 1, Vzz's sign and axis say little.", "The remaining notes are on the crystal's structure and ground state.", "The magnetic order is undecided, since the lowest states are too close to rank with confidence. DFT often gives a metal weak moments that the real one lacks, so this one's may not be real."]}, "run_times": {"this_property": ["Our DFT code, r²SCAN single point with electric field gradients (10 atoms, 2,352 k-points, spin-polarised): 3.0 min on 16 vCPUs (Intel Xeon).", "Our DFT code, r²SCAN single point with electric field gradients on a coarser k-mesh as a check (10 atoms, 1,152 k-points, spin-polarised): 8.8 min on 4 vCPUs (Intel Xeon).", "Our DFT code, r²SCAN single point (10 atoms, 576 k-points, spin-polarised): 57 s on 16 vCPUs (AMD EPYC).", "Together these used 99 vCPU-minutes."]}}